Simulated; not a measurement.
{"formula": "Ca4HfNb3N8", "space_group": "R-3m", "property": "Bader charges", "method": {"name": "r²SCAN, with Bader's analysis of the density", "program": "our DFT code", "known_error": "In our tests on over 100 crystals, our DFT code's and VASP's mean charges of an element differed by 0.01 e in the median, and by about 0.3 e at most, in perchlorates, where our DFT code's match a calculation with all the electrons."}, "notes": ["A Bader charge is not an oxidation state: in a salt it's usually smaller, and in an alloy it also counts how the atoms share the space.", "Our own script averages the atoms' charges, and gives any maximum of the density on a bond between two like atoms of a non-metal or metalloid to those atoms.", "Electrons between the atoms, as in an electride, count as an atom's unless the density has a maximum there.", "The values leave out spin–orbit coupling."], "values": {"mean_charges_e": {"Ca": 1.39, "Hf": 2.3, "Nb": 2.18, "N": -1.8}, "mean_basin_volumes_Å3": {"Ca": 11.2, "Hf": 10.6, "Nb": 10.9, "N": 13.6}}, "structure": {"cell": {"a": 6.397, "c": 16.655}, "sites": [["Ca", "3a", 0, 0, 0], ["Ca", "9e", 0.5, 0, 0], ["Hf", "3b", 0, 0, 0.5], ["Nb", "9d", 0.5, 0, 0.5], ["N", "6c", 0, 0, 0.2383], ["N", "18h", 0.1646, 0.8354, 0.0956]], "relaxed_in": "r²SCAN", "starting_structure": "a calculated one from the Alexandria database"}, "ground_state": {"method": "r²SCAN", "program": "our DFT code", "energy_above_hull_meV_per_atom": 19, "magnetic_order": "none"}, "run_times": {"this_property": ["Our DFT code, r²SCAN single point with Bader charges (16 atoms, 11×11×11 k-mesh): 18 s on 16 vCPUs (AMD EPYC)."]}}